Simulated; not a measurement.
{"formula": "Ti6RhSe2", "space_group": "P-62m", "property": "plasma frequency and Fermi velocity", "method": {"name": "r²SCAN", "program": "The DFT code and BoltzTraP2 26.3.1", "known_error": "In our tests on 28 metals, its plasma frequencies missed the measured ones by 13% in the median and were mostly too high, most of all in the magnets Fe and FeSn, at 1.7 and 2.6 times the measured."}, "notes": ["BoltzTraP2 interpolated the bands from 140 irreducible k-points. The sums over the Fermi surface are at 300 K, without spin–orbit coupling. The plasma frequency is Drude's, unscreened. All electrons are taken to have one mean free path λ, which isn't calculated. Correlations that make electrons heavier are left out."], "structure": {"cell": {"a": 7.002, "c": 3.402}, "sites": [["Ti", "3f", 0.4163, 0, 0], ["Ti", "3g", 0.7416, 0, 0.5], ["Rh", "1a", 0, 0, 0], ["Se", "2d", "1/3", "2/3", 0.5]], "relaxed_in": "r²SCAN", "starting_structure": "a calculated one from the Alexandria database"}, "values": {"plasma_frequency_eV": 3.09, "rms_fermi_velocity_1e5_m_per_s": 3.17, "resistivity_times_mean_free_path_1e-16_ohm_m2": 17.5, "lowest_plasma_frequency_eV": 1.97, "highest_plasma_frequency_eV": 4.58, "resistivity_times_mean_free_path_along_best_axis_1e-16_ohm_m2": 8.15, "resistivity_times_mean_free_path_along_worst_axis_1e-16_ohm_m2": 40.7}, "ground_state": {"method": "r²SCAN", "program": "dft", "energy_above_hull_meV_per_atom": 71, "magnetic_order": "none"}, "notes_on_the_results": {"notes": ["The plasma frequency is 1.97 eV in the ab plane and 4.58 along c, with a root mean square of 3.09. On their own k-mesh, these sums have 0.58 states per eV and atom at the Fermi level.", "The resistivity times λ is 40.7 × 10⁻¹⁶ Ω m² in the ab plane and 8.15 along c, with a harmonic mean of 17.5."]}, "run_times": {"this_property": ["r²SCAN single point with band energies, 2 runs (9 atoms, 432 k-points): 35 s (bands at 140 k-points) and 37 s (bands at 64 k-points) on 4 vCPUs (Intel Xeon).", "r²SCAN single point with band energies (9 atoms, 432 k-points, bands at 320 k-points): 13 s on 16 vCPUs (AMD EPYC).", "BoltzTraP2, band interpolation and Boltzmann transport, 2 runs (9 atoms, 9 bands): 3 s (64 irreducible k-points) and 3 s (140 irreducible k-points) on 4 vCPUs (AMD EPYC).", "Together these used 8.7 vCPU-minutes."]}}